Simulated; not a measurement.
{"formula": "LiBiI4", "space_group": "P2/m", "property": "effective masses", "method": {"name": "r²SCAN+rVV10 without spin–orbit coupling or phonons, as the bare bands' conductivity masses, averaged over each edge's carriers at 300 K", "program": "The DFT code and BoltzTraP2 26.3.1", "known_error": "Without spin–orbit coupling, masses in compounds of Tl, Pb, Bi, Po or At can be far off, and in our tests on two lead chalcogenides were about four times the measured ones or more."}, "notes": ["The layers lie in the ab plane.", "A carrier's mass is the harmonic mean over directions.", "The distance to the next band is the least at one k-point, among the states within 0.1 eV of the edge.", "Spin–orbit coupling on its heavy atoms can change the masses markedly.", "Coordinates of k are in the reciprocal axes of the conventional cell.", "The remaining notes are on the crystal's structure and ground state.", "Without spin–orbit coupling, the gap in r²SCAN+rVV10 of a compound of Pb, Bi or Po can be far wider than the real one, as it is in PbTe and Bi₂Te₃.", "With spin–orbit coupling a gap in r²SCAN+rVV10 is usually too narrow, so it needn't be nearer the real one than the gap without."], "caution": "Some of these results are doubtful; see the notes after them.", "structure": {"cell": {"a": 7.456, "b": 4.317, "c": 7.37, "beta": 108.92}, "sites": [["Li", "1a", 0, 0, 0], ["Bi", "1e", 0.5, 0.5, 0], ["I", "2m", 0.2461, 0, 0.7364], ["I", "2n", 0.2361, 0.5, 0.242]], "relaxed_in": "r²SCAN+rVV10", "starting_structure": "a calculated one from the Alexandria database"}, "values": {"electron_mass_mₑ": 0.39, "electron_masses_by_direction_mₑ": {"along b": 0.22, "normal to the ab plane": 0.58, "along a": 0.73}, "electron_mass_within_layers_mₑ": 0.33, "electron_density_of_states_mass_mₑ": 0.51, "effective_density_of_conduction_states_at_300_K_per_cm3": 9.1e+18, "conduction_bottom_at": "zone-boundary point k = (0.5, 0, 0)", "distance_to_the_next_conduction_band_eV": 0.58, "hole_mass_mₑ": 0.96, "hole_masses_by_direction_mₑ": {"at 18° from a": 0.62, "at 18° from the normal to the ab plane": 0.92, "along b": 2.3}, "hole_mass_within_layers_mₑ": 1.0, "hole_density_of_states_mass_mₑ": 1.6, "effective_density_of_valence_states_at_300_K_per_cm3": 5.2e+19, "valence_top_at": "near k = (0.05, 0.5, 0.07)", "distance_to_the_next_valence_band_eV": 0.04}, "ground_state": {"method": "r²SCAN+rVV10", "program": "dft", "energy_above_hull_meV_per_atom": 18, "magnetic_order": "none"}, "notes_on_the_results": {"notes": ["With spin–orbit coupling the conduction bottom is at Γ, so the electrons' masses may differ from these.", "With spin–orbit coupling the valence top is at Γ, so the holes' masses may differ from these.", "The remaining notes are on the crystal's structure and ground state.", "The crystal lies 18 meV per atom above another structure of this formula, one from our own calculations in space group P2/c."]}, "run_times": {"this_property": ["r²SCAN+rVV10 single point with band energies, 3 runs (6 atoms, 48 k-points): from 7 s (bands at 1 k-point) to 13 s (bands at 72 k-points) on 4 vCPUs (AMD EPYC), summing to 29 s.", "r²SCAN+rVV10 single point with band energies, 4 runs (6 atoms, 48 k-points): from 10 s (bands at 272 k-points) to 12 s (bands at 249 k-points) on 16 vCPUs (AMD EPYC), summing to 43 s.", "BoltzTraP2, band interpolation and Boltzmann transport (6 atoms, 6 bands, 590 irreducible k-points): 26 s on 4 vCPUs (Intel Xeon).", "Together these used 15 vCPU-minutes."]}}